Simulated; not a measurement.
{"formula": "Sr2Pd3O8", "space_group": "R-3m", "property": "Seebeck coefficient against doping and temperature", "of": {"carriers": "holes"}, "method": {"name": "Boltzmann equation at a constant relaxation time, on r²SCAN's bands with spin–orbit coupling", "program": "The DFT code and BoltzTraP2 26.3.1", "known_error": "In our tests on 18 doped crystals with gaps under 1 eV in r²SCAN, it missed 76 measured coefficients by 24 μV/K in the median, and nine in ten by under 100."}, "notes": ["BoltzTraP2 interpolated the bands from 134 k-points that symmetry leaves distinct, and misses further points near the edges by about 1 meV.", "Each mass is that of one parabolic band with as many holes and the same conductivity or Seebeck coefficient. Those are of the holes alone, and count the undoped crystal's own among them.", "The values without an axis are for grains of all orientations side by side.", "While one sign of carrier conducts, the coefficient depends on how the relaxation time changes with energy, and not on its length. The second set of values has scattering in proportion to the density of states, which in doped crystals missed measurements by more, nearly always falling short, and sometimes had the wrong sign.", "The highest power factor is sought among the dopings of 10¹⁷ to 10²¹ per cm³ that give the coefficient the carriers' own sign, and leave the Fermi level within 0.5 eV of the gap.", "Doping only moves the Fermi level in the static crystal's bands, which is crude at 10²¹ per cm³. Phonon drag and polarons are left out, and whether the crystal can be so doped or so heated isn't calculated."], "caution": "Some of these results are doubtful; see the notes after them.", "structure": {"cell": {"a": 6.221, "c": 16.266}, "sites": [["Sr", "6c", 0, 0, 0.3543], ["Pd", "9d", 0.5, 0, 0.5], ["O", "6c", 0, 0, 0.1065], ["O", "18h", 0.1481, 0.8519, 0.2323]], "relaxed_in": "r²SCAN", "starting_structure": "a calculated one, made by putting other elements into a structure from the Materials Project or the Crystallography Open Database and relaxing it with the learned potential PET-OMat"}, "values": {"net_doping_per_cm3": [1e+18, 1e+19, 1e+20, 1e+21], "seebeck_coefficient_microvolt_per_K": {"300 K": [628, 430, 237, 79], "600 K": [588, 513, 317, 132], "900 K": [-71, 223, 357, 173]}, "seebeck_coefficient_with_scattering_by_density_of_states_microvolt_per_K": {"300 K": [573, 376, 187, 35], "600 K": [605, 457, 261, 77], "900 K": [111, 314, 306, 118]}, "seebeck_coefficient_by_axis_microvolt_per_K": {"a": {"300 K": [628, 430, 238, 83], "600 K": [554, 520, 325, 144], "900 K": [-147, 166, 370, 193]}, "c": {"300 K": [628, 430, 237, 76], "600 K": [617, 507, 311, 123], "900 K": [19, 280, 345, 156]}}, "conductivity_over_relaxation_time_1e18_per_ohm_m_s": {"300 K": [0.01, 0.1, 1.0, 8.9], "600 K": [0.0097, 0.085, 0.83, 7.0], "900 K": [0.099, 0.11, 0.63, 5.4]}, "conductivity_over_relaxation_time_by_axis_1e18_per_ohm_m_s": {"a": {"300 K": [0.0067, 0.067, 0.66, 5.8], "600 K": [0.0065, 0.056, 0.55, 4.8], "900 K": [0.081, 0.085, 0.44, 3.9]}, "c": {"300 K": [0.018, 0.18, 1.8, 15], "600 K": [0.016, 0.14, 1.4, 12], "900 K": [0.14, 0.17, 1.0, 8.4]}}, "undoped_seebeck_coefficient_microvolt_per_K": {"600 K": -122, "900 K": -109}, "undoped_seebeck_coefficient_with_scattering_by_density_of_states_microvolt_per_K": {"600 K": 237, "900 K": 76}, "undoped_seebeck_coefficient_by_axis_microvolt_per_K": {"a": {"600 K": -253, "900 K": -184}, "c": {"600 K": 29, "900 K": -19}}, "undoped_conductivity_over_relaxation_time_1e18_per_ohm_m_s": {"600 K": 0.0049, "900 K": 0.1}, "undoped_conductivity_over_relaxation_time_by_axis_1e18_per_ohm_m_s": {"a": {"600 K": 0.0039, "900 K": 0.082}, "c": {"600 K": 0.0069, "900 K": 0.14}}, "undoped_carriers_of_each_sign_per_cm3": {"600 K": 2.6e+17, "900 K": 6.7e+18}, "fermi_level_below_the_valence_band_top_eV": {"300 K": [-0.12, -0.06, 0.0, 0.11], "600 K": [-0.31, -0.19, -0.07, 0.08], "900 K": [-0.37, -0.32, -0.16, 0.03]}, "conductivity_mass_in_electron_masses": {"300 K": [2.7, 2.7, 2.7, 3.2], "600 K": [3.3, 3.3, 3.4, 4.0], "900 K": [4.5, 4.5, 4.5, 5.3]}, "seebeck_mass_in_electron_masses": {"300 K": [2.8, 2.8, 2.8, 2.8], "600 K": [2.7, 2.7, 2.7, 2.6], "900 K": [2.6, 2.6, 2.6, 2.5]}, "highest_power_factor_over_relaxation_time_1e10_W_per_m_K2_s": {"300 K": 7.1, "600 K": 13, "900 K": 16}, "doping_at_that_power_factor_per_cm3": {"300 K": 3e+20, "600 K": 6e+20, "900 K": 9e+20}, "seebeck_coefficient_at_that_power_factor_microvolt_per_K": {"300 K": 147, "600 K": 173, "900 K": 186}, "gap_of_these_bands_eV": 0.82}, "ground_state": {"method": "r²SCAN", "program": "dft", "energy_above_hull_meV_per_atom": 20, "magnetic_order": "none"}, "notes_on_the_results": {"notes": ["The undoped crystal's own electrons and holes change the coefficient by 10 μV/K or more up to 10¹⁸ per cm³ at 600 K and up to 10¹⁹ at 900 K, and the second set's often at heavier doping and lower temperature too. Those values, of which some even have their sign reversed, hang on the gap, and on giving electrons and holes the same relaxation time. r²SCAN usually makes a gap too narrow. HSE06 gives these bands a gap of 2.35 eV.", "The bands have a gap of 0.82 eV, against a gap of 0.81 eV without spin–orbit coupling.", "Within 0.3 eV of their top, the valence bands have maxima at Γ (one valley).", "The undoped values hang on the gap, and the coefficient above all on the assumption that electrons and holes have the same relaxation time. At 600 and 900 K the two sets disagree even in its sign, so the bands alone don't settle it. At 300 K the gap is too wide for the sums to give them.", "The remaining notes are on the crystal's structure and ground state.", "The crystal lies 20 meV per atom above another structure of this formula, one from Alexandria in space group C2/m.", "In our tests on compounds of Rh, Ir, Pd, Pt or Au with oxygen or a halogen, so narrow a gap in r²SCAN was typically 45 to 65% narrower than HSE06's, which may itself be too wide."]}, "run_times": {"this_property": ["r²SCAN+SOC single point with band energies, 2 runs (13 atoms, 100 k-points): 12 s (bands at 32 k-points) and 31 s (bands at 138 k-points) on 16 vCPUs (AMD EPYC).", "BoltzTraP2, band interpolation and Boltzmann transport (13 atoms, 10 bands, 134 irreducible k-points): 5 s on 4 vCPUs (AMD EPYC).", "BoltzTraP2, band interpolation and search for valleys (13 atoms, 10 bands, 134 irreducible k-points): 2 s on 4 vCPUs (AMD EPYC).", "Together these used 12 vCPU-minutes."]}}